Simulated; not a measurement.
{"material": "amorphous SiO₂/largely crystalline HfO₂ with an oxide layer of 50% La and 50% Sr", "family": "dipole layers between amorphous silica and largely crystalline hafnia", "design": {"dopant": "La", "codopant": "Sr", "share": 50}, "added_cations_1e14_per_cm2": {"La": 3.63, "Sr": 3.63}, "method": "Learned potentials made this structure. NEP89 quenched the two films, and PET-MAD relaxed them, and then, with every mass set to 25 u, melted the middle of the stack at 5000 K, held it at 3200 K for 4.5 ps, cooled it to 1400 K in 9 ps and then to 100 K, and relaxed it. r²SCAN at 500 eV (PAW, Γ point, dipole correction) then relaxed it for up to 12 steps, towards 0.12 eV/Å. Atoms tagged 0 stayed where the potentials put them, and those tagged 2 moved as one body. The undoped stacks' and crystalline oxides' values were calculated beforehand in the DFT code, with the same PAW files. A threshold shift is the vacuum step of a blank, which is the same stack with a layer of HfO₂, less this stack's.", "check_against_measurements": "This method missed its check: for six elements, differences between mean shifts were 0.32 V off, where 0.25 was allowed and predicting no change gives 0.44. That supports a large change's direction, and not its size. The other quantities are unchecked. Measured with Sr alone, in other stacks: the most negative of five caps of unknown dose (Kirsch et al., Applied Physics Letters, 2008), whose shifts were 0.25 to 0.6 V in size (Sivasubramani et al., VLSI Symposium 2007).", "limits": "There is no silicon channel, gate metal or fixed charge, and the layer was put at the interface by hand. The potentials have no explicit long-range electrostatics. PET-MAD's energies favour large dipoles more than r²SCAN's do, so it probably exaggerates differences between layers. The slab's free faces can set its gap. The melt's height is fixed by an assumed volume for each oxide, which the added thickness mostly repeats.", "note": "This is one small glass. Its step scatters from glass to glass by 0.6 to 1.2 V, depending on the layer, so only the mean of many is a prediction. A state's shares are as the DFT code divides it among the atoms, and another division would give other shares.", "zero_of_the_shifts": "The blank only adds HfO₂ to HfO₂, which should shift nothing, yet its vacuum step lies 0.26 ± 0.05 V from that of the stack with no layer, for an unknown cause. So the zero of these shifts is unsure by about that much, and those from the blank were mostly more negative than the measured ones.", "threshold_shift_of_all_cells_V": {"mean": -0.976, "standard_error": 0.083, "cells": 127, "mean_from_the_stack_with_no_layer": -0.716}, "r2SCAN": {"vacuum_step_hafnia_less_silica_eV": -1.039, "slab_gap_eV": 3.808, "highest_filled_state_shares": {"O": 0.95, "Si": 0.03, "Hf": 0.0, "Sr": 0.02, "La": 0.0}, "lowest_empty_state_shares": {"O": 0.38, "Si": 0.0, "Hf": 0.62, "Sr": 0.0, "La": 0.0}, "threshold_shift_V": -0.532, "largest_force_left_eV_per_angstrom": 0.109, "dopants": {"La": {"effective_coordination_number": 5.04, "oxygen_bond_angstrom": 2.403, "share_of_its_oxygens_on_Si": 0.4, "share_of_its_oxygens_on_Hf": 0.65}, "Sr": {"effective_coordination_number": 5.18, "oxygen_bond_angstrom": 2.47, "share_of_its_oxygens_on_Si": 0.5, "share_of_its_oxygens_on_Hf": 0.55}}, "Si_O_Si_bridges": 42, "oxygens_on_one_Si": 12, "O_O_bonds": 0}, "structure_from_the_learned_potentials": {"cell_angstrom": [10.5, 10.5, 29.0], "elements": "O Si Si O O Si Si O O Si O O O O O O Si Si O O O O O Si O O O O O Si O O Si Si Si O O O O O Si O Si O O Si O Si O O O O O O Si Si Si O Si O Si O O O O O Si Si Si O O O O O O O Hf O O Hf Hf O Hf O Hf O O Hf O O O Hf O O Hf O Hf O O Hf O O O O Hf O O O Hf Hf O O O Hf O Hf O Hf O O O Hf O Hf O Hf O O O Hf O O Hf O O Hf O Hf O O O Hf O O Sr Sr La Sr Sr O La La O O O O O La O O O O", "tags": "011101101001001000001100111100000101100011010011010001100011010011011000122121121211212112122221111211222212211222212111211221121211122122112122111111111111111111", "positions_angstrom": [[3.617, 1.126, 7.234], [0.431, 0.381, 11.5], [7.456, 2.389, 10.737], [7.892, 1.018, 9.945], [2.63, 7.328, 5.407], [5.685, 8.136, 12.69], [3.532, 5.215, 15.196], [6.095, 4.151, 5.644], [6.748, 7.326, 13.544], [1.507, 3.139, 6.03], [9.418, 0.23, 5.861], [1.777, 8.098, 9.836], [2.141, 4.634, 5.791], [0.182, 6.115, 5.853], [6.066, 2.879, 10.018], [10.441, 2.784, 5.698], [6.279, 2.517, 5.835], [1.749, 6.162, 6.183], [7.219, 9.412, 6.713], [8.988, 1.961, 7.784], [6.991, 1.795, 12.201], [5.066, 5.133, 14.761], [2.459, 2.173, 5.133], [8.832, 9.543, 6.814], [2.09, 8.14, 12.47], [8.538, 3.502, 10.879], [4.367, 8.244, 13.651], [9.205, 5.572, 13.753], [9.32, 8.074, 6.418], [2.61, 7.685, 8.503], [4.846, 8.746, 6.174], [6.202, 2.205, 7.433], [6.778, 5.261, 6.635], [5.88, 0.693, 12.576], [9.443, 6.507, 6.789], [10.47, 1.064, 10.081], [8.494, 5.505, 16.491], [1.699, 2.822, 7.625], [9.465, 6.393, 8.421], [7.808, 2.2, 5.383], [10.277, 1.315, 14.549], [5.33, 7.484, 11.217], [3.26, 8.761, 5.951], [9.779, 2.806, 14.834], [5.09, 1.649, 5.118], [9.194, 1.832, 6.159], [2.994, 1.478, 9.651], [3.422, 0.316, 10.674], [9.324, 9.931, 8.312], [10.485, 9.305, 11.483], [3.969, 6.852, 8.817], [2.619, 8.9, 7.428], [6.53, 4.688, 8.134], [2.075, 0.285, 11.602], [2.763, 7.898, 13.919], [3.077, 2.262, 8.261], [6.088, 8.315, 7.08], [6.265, 6.781, 6.59], [1.011, 8.001, 11.256], [4.507, 0.924, 11.709], [3.602, 1.123, 5.603], [2.636, 6.303, 14.27], [8.343, 5.433, 6.29], [1.749, 6.509, 7.791], [9.516, 10.448, 15.126], [10.464, 1.111, 12.86], [5.746, 3.326, 8.512], [9.2, 0.879, 9.021], [4.843, 7.991, 9.767], [5.972, 8.356, 8.713], [3.092, 10.142, 5.1], [4.138, 3.494, 8.361], [6.384, 2.589, 20.118], [0.282, 7.86, 21.876], [0.331, 9.611, 23.831], [6.732, 6.069, 20.246], [1.697, 9.61, 22.356], [6.883, 7.486, 18.07], [6.439, 4.407, 18.156], [6.946, 2.603, 22.375], [0.232, 7.981, 19.542], [5.534, 0.858, 21.886], [5.829, 0.903, 16.051], [4.272, 6.325, 19.716], [9.537, 4.354, 23.467], [9.132, 1.356, 18.536], [8.389, 9.607, 23.896], [0.156, 4.461, 19.732], [5.454, 1.109, 14.051], [8.057, 4.353, 22.088], [10.159, 8.479, 17.56], [6.945, 6.104, 22.374], [3.132, 9.608, 23.89], [8.391, 6.107, 23.896], [1.696, 2.609, 22.353], [6.303, 9.638, 12.391], [5.572, 7.923, 19.69], [2.399, 8.878, 15.142], [8.862, 3.956, 19.03], [6.949, 9.605, 22.37], [1.555, 9.619, 20.251], [3.958, 1.392, 16.224], [5.575, 2.603, 23.847], [5.53, 4.353, 21.888], [1.695, 6.11, 22.356], [2.812, 7.86, 22.072], [4.554, 8.592, 17.932], [8.06, 7.855, 22.083], [9.536, 7.856, 23.466], [7.566, 2.574, 18.22], [1.97, 7.808, 18.364], [5.531, 7.849, 21.887], [8.39, 2.603, 23.9], [9.538, 0.856, 23.465], [5.576, 6.102, 23.847], [0.138, 0.673, 19.671], [0.28, 4.358, 21.875], [2.958, 9.605, 18.708], [6.331, 0.891, 18.111], [4.218, 9.442, 20.269], [0.333, 2.609, 23.832], [5.312, 4.505, 19.799], [1.022, 2.597, 20.02], [4.279, 4.357, 23.468], [5.575, 9.606, 23.837], [2.724, 5.896, 18.496], [0.018, 7.748, 14.945], [2.814, 0.857, 22.07], [7.166, 2.404, 16.251], [4.279, 7.856, 23.468], [9.536, 9.532, 19.915], [3.652, 1.052, 18.945], [0.555, 9.368, 16.007], [2.81, 4.362, 22.072], [0.332, 6.107, 23.833], [5.36, 0.657, 19.865], [0.285, 0.863, 21.874], [4.28, 0.856, 23.467], [6.731, 9.602, 20.182], [9.559, 6.35, 19.471], [8.062, 0.856, 22.08], [7.975, 5.799, 18.349], [3.133, 2.608, 23.883], [3.133, 6.11, 23.888], [7.433, 4.07, 14.446], [3.068, 1.775, 13.993], [5.59, 7.507, 16.032], [10.108, 4.942, 9.956], [8.088, 9.635, 17.911], [2.587, 3.9, 15.254], [9.07, 7.677, 13.241], [0.077, 5.276, 15.422], [1.278, 0.211, 17.924], [4.007, 9.42, 10.063], [3.546, 6.01, 16.65], [0.074, 6.75, 11.48], [1.482, 6.029, 20.226], [2.37, 2.426, 17.47], [1.231, 0.985, 15.242], [1.108, 4.672, 17.936], [3.63, 4.005, 18.865], [6.471, 9.557, 15.9]]}, "structure_after_r2SCAN": {"cell_angstrom": [10.5, 10.5, 29.0], "elements": "O Si Si O O Si Si O O Si O O O O O O Si Si O O O O O Si O O O O O Si O O Si Si Si O O O O O Si O Si O O Si O Si O O O O O O Si Si Si O Si O Si O O O O O Si Si Si O O O O O O O Hf O O Hf Hf O Hf O Hf O O Hf O O O Hf O O Hf O Hf O O Hf O O O O Hf O O O Hf Hf O O O Hf O Hf O Hf O O O Hf O Hf O Hf O O O Hf O O Hf O O Hf O Hf O O O Hf O O Sr Sr La Sr Sr O La La O O O O O La O O O O", "tags": "011101101001001000001100111100000101100011010011010001100011010011011000122121121211212112122221111211222212211222212111211221121211122122112122111111111111111111", "positions_angstrom": [[3.617, 1.126, 7.234], [0.359, 0.184, 11.451], [7.411, 2.292, 10.7], [7.796, 0.934, 9.863], [2.63, 7.328, 5.407], [5.594, 7.983, 12.667], [3.395, 4.769, 14.993], [6.095, 4.151, 5.644], [6.623, 7.082, 13.464], [1.507, 3.139, 6.03], [9.418, 0.23, 5.861], [1.762, 8.061, 9.824], [2.141, 4.634, 5.791], [0.182, 6.115, 5.853], [6.034, 2.856, 10.016], [10.441, 2.784, 5.698], [6.279, 2.517, 5.835], [1.749, 6.162, 6.183], [7.219, 9.412, 6.713], [8.988, 1.961, 7.784], [6.945, 1.647, 12.144], [4.951, 4.665, 14.625], [2.459, 2.173, 5.133], [8.832, 9.543, 6.814], [1.964, 7.947, 12.448], [8.543, 3.352, 10.81], [4.252, 8.06, 13.592], [9.036, 5.083, 13.603], [9.32, 8.074, 6.418], [2.61, 7.685, 8.503], [4.846, 8.746, 6.174], [6.202, 2.205, 7.433], [6.778, 5.261, 6.635], [5.822, 0.549, 12.521], [9.443, 6.507, 6.789], [10.402, 0.992, 10.1], [8.297, 4.945, 16.352], [1.699, 2.822, 7.625], [9.465, 6.393, 8.421], [7.808, 2.2, 5.383], [10.146, 0.896, 14.519], [5.256, 7.388, 11.171], [3.26, 8.761, 5.951], [9.577, 2.353, 14.839], [5.09, 1.649, 5.118], [9.194, 1.832, 6.159], [2.95, 1.469, 9.643], [3.364, 0.249, 10.611], [9.324, 9.931, 8.312], [10.399, 9.118, 11.383], [3.969, 6.852, 8.817], [2.619, 8.9, 7.428], [6.53, 4.688, 8.134], [2.011, 0.125, 11.511], [2.677, 7.579, 13.848], [3.077, 2.262, 8.261], [6.088, 8.315, 7.08], [6.265, 6.781, 6.59], [0.942, 7.833, 11.191], [4.451, 0.815, 11.663], [3.602, 1.123, 5.603], [2.651, 5.96, 14.057], [8.343, 5.433, 6.29], [1.749, 6.509, 7.791], [9.406, 9.976, 14.966], [10.411, 0.85, 12.837], [5.746, 3.326, 8.512], [9.156, 0.86, 9.019], [4.834, 7.968, 9.742], [5.972, 8.356, 8.713], [3.092, 10.142, 5.1], [4.138, 3.494, 8.361], [6.186, 1.934, 19.987], [0.074, 7.19, 21.717], [0.123, 8.941, 23.672], [6.535, 5.412, 20.093], [1.488, 8.939, 22.197], [6.703, 6.853, 17.933], [6.258, 3.763, 18.021], [6.737, 1.932, 22.215], [0.037, 7.333, 19.387], [5.326, 0.187, 21.727], [5.671, 0.364, 15.94], [4.078, 5.672, 19.553], [9.329, 3.683, 23.307], [8.943, 0.699, 18.426], [8.181, 8.937, 23.737], [-0.017, 3.812, 19.573], [5.405, 0.951, 13.995], [7.849, 3.682, 21.928], [9.945, 7.884, 17.415], [6.737, 5.433, 22.215], [2.924, 8.937, 23.731], [8.183, 5.436, 23.737], [1.488, 1.938, 22.194], [6.216, 9.484, 12.364], [5.37, 7.265, 19.539], [2.242, 8.437, 15.136], [8.696, 3.321, 18.87], [6.74, 8.934, 22.21], [1.363, 8.956, 20.091], [3.786, 0.811, 16.086], [5.367, 1.932, 23.687], [5.322, 3.682, 21.729], [1.487, 5.439, 22.196], [2.603, 7.189, 21.913], [4.382, 7.955, 17.783], [7.852, 7.184, 21.923], [9.327, 7.185, 23.307], [7.392, 1.935, 18.127], [1.76, 7.158, 18.201], [5.323, 7.178, 21.728], [8.182, 1.932, 23.74], [9.329, 0.186, 23.306], [5.368, 5.431, 23.688], [-0.05, 0.011, 19.535], [0.072, 3.688, 21.715], [2.771, 8.942, 18.545], [6.131, 0.266, 17.979], [4.011, 8.774, 20.112], [0.124, 1.938, 23.672], [5.113, 3.854, 19.642], [0.841, 1.939, 19.857], [4.07, 3.686, 23.309], [5.367, 8.935, 23.678], [2.543, 5.26, 18.32], [-0.116, 7.236, 14.808], [2.606, 0.187, 21.911], [7.038, 1.822, 16.178], [4.071, 7.185, 23.309], [9.345, 8.874, 19.792], [3.442, 0.388, 18.797], [0.362, 8.853, 15.916], [2.602, 3.691, 21.913], [0.123, 5.436, 23.673], [5.147, -0.002, 19.714], [0.077, 0.192, 21.715], [4.072, 0.185, 23.307], [6.524, 8.949, 20.027], [9.379, 5.696, 19.326], [7.854, 0.185, 21.92], [7.783, 5.159, 18.218], [2.925, 1.938, 23.724], [2.925, 5.44, 23.728], [7.266, 3.507, 14.377], [2.916, 1.338, 13.892], [5.479, 6.938, 15.878], [10.106, 4.744, 9.797], [7.874, 9.006, 17.824], [2.406, 3.49, 14.967], [8.964, 7.18, 13.082], [-0.101, 4.755, 15.294], [1.074, -0.447, 17.77], [3.976, 9.383, 9.977], [3.358, 5.475, 16.484], [0.065, 6.525, 11.325], [1.306, 5.366, 20.065], [2.164, 1.783, 17.33], [1.085, 0.602, 15.232], [0.926, 4.036, 17.768], [3.451, 3.375, 18.669], [6.308, 9.033, 15.744]]}, "run_times": ["melt and quench of 2 cells with the learned potential PET-MAD, 64 runs (162 atoms): 2,197 to 5,242 s each on 4 vCPUs (AMD EPYC, Intel Xeon).", "r²SCAN relaxation, 128 runs (162 atoms): 117 to 1,333 s each on 16 vCPUs (AMD EPYC, Intel Xeon).", "HSE06 single point, 4 runs (162 atoms): 443 to 691 s each on 16 vCPUs (AMD EPYC)."]}